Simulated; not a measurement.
{"formula": "BiCo3O8", "space_group": "P2_1", "property": "Bader charges", "method": {"name": "r²SCAN+U (U = 2.3 eV on Co), with Bader's analysis of the density", "program": "our DFT code", "known_error": "In our tests on over 100 crystals, our DFT code's and VASP's mean charges of an element differed by 0.01 e in the median, and by about 0.3 e at most, in perchlorates, where our DFT code's match a calculation with all the electrons."}, "notes": ["Sites are numbered by element in the order of the structure's list, and are given only where an element's atoms differ by 0.05 e or more.", "A Bader charge is not an oxidation state: in a salt it's usually smaller, and in an alloy it also counts how the atoms share the space.", "Our own script averages the atoms' charges, and gives any maximum of the density on a bond between two like atoms of a non-metal or metalloid to those atoms.", "The values leave out spin–orbit coupling.", "The remaining notes are on the crystal's structure and ground state.", "In our tests on oxides, the gap in r²SCAN with a U missed measured ones by 0.5 eV on average, and was about as often too wide as too narrow.", "r²SCAN+U can choose the wrong magnetic order, or give one to a crystal that really has none."], "caution": "The crystal's structure or ground state is in some doubt; see the notes after the results.", "structure": {"cell": {"a": 8.228, "b": 8.207, "c": 8.278, "beta": 90.16}, "sites": [["Bi", "2a", 0.122, 0, 0.1277], ["Bi", "2a", 0.3725, 0.7492, 0.621], ["Co", "2a", 0.1019, 0.7222, 0.3729], ["Co", "2a", 0.1244, 0.4787, 0.6036], ["Co", "2a", 0.1465, 0.2476, 0.8522], ["Co", "2a", 0.3531, 0.4984, 0.3526], ["Co", "2a", 0.3754, 0.2712, 0.1042], ["Co", "2a", 0.3963, 0.0179, 0.8769], ["O", "2a", 0.0778, 0.7363, 0.1424], ["O", "2a", 0.1048, 0.9533, 0.3811], ["O", "2a", 0.1129, 0.7063, 0.5996], ["O", "2a", 0.1223, 0.2475, 0.6327], ["O", "2a", 0.1237, 0.5029, 0.3773], ["O", "2a", 0.1354, 0.4754, 0.8324], ["O", "2a", 0.1461, 0.2592, 0.0804], ["O", "2a", 0.1694, 0.016, 0.8688], ["O", "2a", 0.3281, 0.7268, 0.3617], ["O", "2a", 0.3513, 0.4906, 0.5792], ["O", "2a", 0.3662, 0.2688, 0.3278], ["O", "2a", 0.3728, 0.2439, 0.8795], ["O", "2a", 0.3808, 0.4935, 0.1219], ["O", "2a", 0.383, 0.0434, 0.1057], ["O", "2a", 0.3954, 0.7924, 0.8852], ["O", "2a", 0.4176, 0.0075, 0.651]], "relaxed_in": "r²SCAN+U (U = 2.3 eV on Co)", "starting_structure": "a calculated one from the Materials Project"}, "values": {"mean_charges_e": {"Bi": 2.43, "Co": 1.61, "O": -0.91}, "charges_of_unlike_sites_e": {"Co1": 1.65, "Co2": 1.51, "Co3": 1.66, "Co4": 1.51, "Co5": 1.66, "Co6": 1.66, "O1": -0.91, "O2": -0.95, "O3": -0.93, "O4": -0.84, "O5": -0.85, "O6": -0.93, "O7": -0.92, "O8": -0.92, "O9": -0.93, "O10": -0.95, "O11": -0.92, "O12": -0.85, "O13": -0.84, "O14": -0.92, "O15": -0.91, "O16": -0.93}, "mean_basin_volumes_Å3": {"Bi": 14.7, "Co": 6.8, "O": 13.1}}, "ground_state": {"method": "r²SCAN+U", "program": "our DFT code", "energy_above_hull_meV_per_atom": 189, "magnetic_order": "antiferromagnetic"}, "notes_on_the_results": {"notes": ["The remaining notes are on the crystal's structure and ground state.", "The crystal's structure is within 0.1 Å of space group P4_1.", "Another structure of this formula, one from the Materials Project in space group P4_32_12, lies 6 meV per atom below the crystal."]}, "run_times": {"this_property": ["Our DFT code, r²SCAN+U single point with Bader charges (48 atoms, 90 k-points, spin-polarised): 18 min on 16 vCPUs (Intel Xeon)."]}}